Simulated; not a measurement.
{"material": "amorphous Si₈₉Ca₁₁ oxynitride with 52% N", "nominal_atomic_percent": {"Ca": 4.4, "N": 31.2, "O": 28.8, "Si": 35.6}, "how_its_cells_were_made": "The learned potential PET-MAD-S 1.6 cooled 6 melts of about 102 atoms (starting temperature 3800 to 4300 K) at 85 to 94 K/ps, with its pressure corrected to DFT's, to 45% of their starting temperature, and then to 300 K in a few ps. VASP, in r²SCAN+rVV10 without spin, then relaxed each glass's atoms and volume at 0 K. Springs kept the hot anions from pairing. So fast a quench leaves more disorder than a real glass has, and the composition may really crystallise or unmix.", "cell": "Number 3 of 6. One cell's values scatter about the glass's.", "atoms_in_the_cell": {"Ca": 5, "N": 32, "O": 29, "Si": 36}, "structure": {"method": "A learned potential's quench, last relaxed in r²SCAN+rVV10 by our DFT code.", "cubic_cell_side_angstrom": 10.795, "positions_angstrom": {"Ca": [[9.63, 8.19, 4.79], [3.01, 5.17, 3.58], [3.96, 0.45, 3.82], [0.7, 2.19, 1.94], [6.82, 2.04, 5.85]], "N": [[5.08, 2.01, 8.02], [7.35, 8.32, 8.06], [0.07, 6.7, 0.48], [1.05, 6.49, 8.78], [7.78, 5.92, 6.73], [8.64, 3.39, 5.74], [9.38, 4.25, 1.52], [10.49, 5.08, 6.71], [4.58, 10.42, 7.57], [6.81, 3.17, 1.47], [4.4, 3.87, 1.78], [3.48, 2.18, 10.54], [3.89, 7.36, 3.76], [4.35, 8.73, 0.94], [5.16, 7.61, 6.55], [5.13, 4.24, 10.15], [0.68, 1.81, 10.47], [3.08, 8.8, 6.22], [5.71, 10.76, 10.09], [0.73, 5.47, 2.9], [9.83, 8.47, 9.32], [2.99, 3.75, 5.45], [9.53, 9.63, 6.71], [7.2, 0.29, 7.36], [2.95, 10.68, 10.63], [1.72, 3.99, 8.09], [4.26, 8.4, 9.27], [0.56, 2.41, 5.95], [7.05, 8.22, 10.77], [8.06, 9.96, 3.28], [8.43, 6.04, 9.62], [7.45, 8.51, 5.5]], "O": [[6.12, 5.98, 1.23], [2.43, 7.12, 1.67], [6.98, 3.91, 8.33], [10.76, 10.75, 2.73], [4.44, 4.59, 7.63], [1.58, 8.6, 10.36], [5.58, 2.17, 3.88], [2.33, 1.21, 8.3], [5.3, 9.46, 4.39], [8.97, 1.57, 2.07], [9.17, 5.64, 4.26], [10.01, 2.77, 8.24], [0.33, 8.18, 2.86], [2.44, 6.02, 6.56], [0.93, 9.72, 4.88], [2.55, 9.59, 2.76], [3.12, 1.15, 5.89], [8.63, 6.61, 1.39], [0.55, 7.6, 6.22], [10.55, 4.54, 10.07], [8.74, 2.34, 10.44], [1.07, 9.64, 7.77], [4.89, 1.07, 1.71], [9.85, 0.31, 9.03], [6.71, 7.8, 2.86], [9.27, 1.07, 4.62], [10.34, 3.26, 3.68], [2.37, 4.69, 10.68], [2.14, 1.85, 3.65]], "Si": [[7.16, 7.22, 1.42], [5.35, 3.63, 8.57], [2.97, 4.52, 6.92], [8.99, 5.01, 5.79], [10.24, 9.79, 8.19], [6.88, 9.03, 3.94], [0.29, 3.48, 7.27], [3.67, 3.76, 0.17], [6.85, 7.42, 6.68], [1.42, 9.02, 6.3], [4.39, 0.76, 0.16], [9.89, 2.49, 5.06], [2.14, 1.25, 9.93], [5.54, 8.98, 10.44], [0.4, 7.61, 9.89], [3.12, 9.01, 10.43], [7.91, 9.64, 6.91], [3.67, 1.03, 7.42], [1.23, 4.91, 9.5], [4.25, 8.75, 7.56], [10.06, 1.82, 9.58], [2.14, 2.35, 5.19], [9.56, 5.55, 0.29], [8.21, 7.85, 9.47], [1.0, 9.6, 3.26], [8.46, 2.82, 1.16], [7.9, 5.21, 8.28], [9.14, 0.36, 3.16], [4.31, 8.19, 5.13], [10.04, 4.76, 3.07], [5.89, 0.42, 8.38], [5.84, 4.47, 0.89], [5.45, 2.52, 2.33], [0.91, 6.27, 7.09], [3.5, 8.16, 2.34], [0.85, 6.84, 1.96]]}}, "density": {"method": "The volume that VASP's r²SCAN+rVV10 gave after the learned potential's quench.", "known_error": "It was 4% from the measured density (root mean square) in 45 oxide glasses and dense films.", "g_per_cm3": 2.8}, "thermal_conductivity": {"method": "Calculated by the harmonic theory of Allen and Feldman, in r²SCAN+rVV10 without spin, by our plane-wave PAW DFT code. That relaxed the cell's atoms again at its volume, to 0.003 eV/Å, and found its force constants by perturbation theory, at 500 eV and Γ. They were interpolated to 4×4×4 wavevectors, with the long-ranged forces of the Born charges. A mode's diffusivity sums its couplings to the others by the heat flux, and we gave that sum's delta function a Gaussian's standard deviation of 1.6 meV, which is four spacings of the lower half of the modes. The modes have Bose–Einstein statistics, and the structure is frozen at every temperature. Anharmonicity, the long free paths of sound waves, any electrons' heat and a film's interfaces are left out.", "known_error": "It usually reads low, and it failed its check on films. For about 55 bulk oxide glasses at room temperature, it gave a median 0.8 of the measured value, and 0.65 to 1.1 for eight in ten. About a quarter of those were measured as diffusivities, which we multiplied by our own heat capacities. For 19 oxide and nitride films the median was 0.8 too, but that range was 0.5 to 1.6, and it predicted the changes between one laboratory's films no better than assuming none. In–Zn and In–Ga–Zn oxides read 0.45 to 0.75, and no oxide of Hf or Zr could be checked. Other temperatures are nearly unchecked, and the cold values can be much lower still, as Si₃N₄'s was at 100 K.", "at_300_k_w_per_m_k": 1.07, "along_x_y_and_z_at_300_k_w_per_m_k": [1.07, 1.09, 1.05], "by_temperature_w_per_m_k": {"100 K": 0.455, "150 K": 0.687, "200 K": 0.855, "250 K": 0.979, "300 K": 1.07, "400 K": 1.2, "500 K": 1.28, "600 K": 1.32}}, "dielectric_response": {"method": "Perturbation theory in r²SCAN+rVV10 by our DFT code, on a shifted 2×2×2 mesh, with the ions' part from the harmonic modes at Γ. One soft mode can dominate that part in a cell.", "known_error": "These weren't themselves checked against measurements. In 356 oxide cells both constants were a median 2% above those of a method in VASP, whose static constant erred by about 25% against measured oxides. That one was 1.6 to 1.8 times too high for five of nine films with much La or Zr, and only 0.4 to 0.6 of the four highest measured constants, those of Nb₂O₅, SrTa₂O₆, LaLuO₃ and a bismuth borate.", "electronic_dielectric_constant": 3.22, "static_dielectric_constant": 7.33, "mean_born_charges_e": {"Ca": 2.43, "N": -2.22, "O": -1.93, "Si": 3.19}}, "run_times": ["r²SCAN+rVV10 relaxation, perturbation theory with a field and Allen–Feldman sums in our DFT code (102 atoms): 424 s on 16 vCPUs (AMD EPYC)."]}